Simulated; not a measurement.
{"formula": "CaBi2", "space_group": "Cmcm", "property": "surface energy and work function", "of": {"face": "(0 1 0)", "termination": "Bi, with Ca at 0.62 Å beneath it as cut"}, "method": {"name": "r²SCAN+rVV10 on a slab", "program": "dft", "known_error": "In our r²SCAN tests, work functions were 0.2 eV too low on average and up to 0.7 (37 faces of 16 crystals), and five elements' mean surface energies within 21% of measurement; compounds' are untested."}, "notes": ["The surface stress is rough: in our test on one face of a metal, it went from 0.8 to 1.9 N/m with the mesh and the thickness.", "The cut breaks 18.8 Ca–Bi (3.69 Å) and 9.4 Bi–Bi (3.15 Å) bonds per nm², for the two new faces together.", "The slab is bare and stoichiometric. A learned potential (PET-OMat) chose its cut and starting positions, from which r²SCAN+rVV10 relaxed it. A reconstruction may have been missed, and no other thickness was tried.", "The values leave out spin–orbit coupling."], "caution": "Some of these results are doubtful; see the notes after them.", "structure": {"cell": {"a": 4.734, "b": 17.195, "c": 4.503}, "sites": [["Ca", "4c", 0, 0.1003, 0.25], ["Bi", "4c", 0, 0.4359, 0.25], ["Bi", "4c", 0, 0.7418, 0.25]], "relaxed_in": "r²SCAN+rVV10", "starting_structure": "a measured one from the Crystallography Open Database", "slab": {"atoms": 12, "thickness_A": 17.2, "surface_cell": {"a": 4.5, "b": 4.73, "gamma": 90.0}}}, "values": {"surface_energy_J_per_m2": 0.54, "work_function_eV": 3.56, "tensile_surface_stress_averaged_over_directions_N_per_m": 0.4, "outer_atoms_move_out_from_slab_middle_A": {"Bi": 0.17}}, "ground_state": {"method": "r²SCAN+rVV10", "program": "dft", "energy_above_hull_meV_per_atom": 0, "magnetic_order": "none"}, "notes_on_the_results": {"notes": ["Relaxing moves Ca atoms by up to 1.6 Å, so the values are of a face that has rearranged, and may no longer end as it was cut.", "The remaining notes are on the crystal's structure and ground state.", "An estimate puts this formula's other structure higher. It rests on a stored DFT result in the DFT code's r²SCAN, shifted by a fit to the scale of the DFT code's r²SCAN+rVV10. Only the shift depends on a structure that a learned potential relaxed."]}, "run_times": {"this_property": ["The learned potential PET-OMat, first guess at the structure, which DFT may not use (6 atoms): 9 s on 4 vCPUs (Intel Xeon).", "The learned potential PET-OMat, screening and relaxations of candidate slabs, 4 runs (at most 112 atoms): from 30 s (1 face) to 2.6 min (13 faces) on 16 vCPUs, summing to 4.3 min.", "r²SCAN+rVV10 relaxation in a fixed cell, 3 runs (cell with vacuum): from 37 s (18 atoms, 40 k-points, 7 steps) to 79 s (24 atoms, 32 k-points, 7 steps) on 16 vCPUs (AMD EPYC), summing to 2.8 min.", "r²SCAN+rVV10 single point, 6 runs: from 18 s (6 atoms, 1,152 k-points) to 71 s (24 atoms, 72 k-points, cell with vacuum) on 16 vCPUs (AMD EPYC), summing to 3.4 min.", "Together these used 2.8 vCPU-hours.", "These runs were for 3 cuts of its faces together."]}}